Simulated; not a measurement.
{"formula": "KP", "space_group": "P2_12_12_1", "property": "orbital make-up of the electronic states", "method": {"name": "r²SCAN+rVV10, with Löwdin's projections of the states", "program": "our DFT code", "known_error": "In our tests on 61 crystals, our DFT code and VASP agreed within 0.05 eV on a centre and 1 point on a share nine times in ten, but another choice of orbitals often changes a share by 10 to 60% of itself, and typically moves a centre by 0.1 eV, or by 0.3 for an early metal's d and 0.7 for a metal's p."}, "notes": ["Our DFT code projects the states on free atoms' orbitals, made orthogonal by Löwdin's method, and our own script averages over energy, so counts and shares are approximate.", "A shell's centre is the mean energy of the middle 80% of its filled states, over all its element's atoms, and its marks are the means around their 10% and 90% points. Its count includes its share of the bonds, so a formally empty shell has one too.", "Energies are from the valence-band top, and states are counted down to −17 eV. A shell may have gaps between its marks, so its centre is a mean and needn't be a level. Weight in a distant band can pull a mark far out, and the centre too.", "The shares of the highest filled and the lowest empty state are means over any states that are degenerate with them. Those within 0.3 eV can differ, since a flatter band nearby can outweigh that state.", "The remaining notes are on the crystal's structure and ground state.", "The gap in r²SCAN+rVV10 is typically 20 to 30% too narrow, by our tests."], "caution": "Some of these results are doubtful; see the notes after them.", "structure": {"cell": {"a": 6.002, "b": 6.465, "c": 11.217}, "sites": [["K", "4a", 0.0995, 0.1185, 0.4146], ["K", "4a", 0.1697, 0.3409, 0.7782], ["P", "4a", 0.0932, 0.5796, 0.5278], ["P", "4a", 0.1705, 0.186, 0.1032]], "relaxed_in": "r²SCAN+rVV10", "starting_structure": "a measured one from the Crystallography Open Database"}, "values": {"filled_shells": {"K 3p": {"electrons_per_atom": 6.0, "centre_eV": -14.78, "lower_mark_eV": -15.0, "upper_mark_eV": -14.6}, "P 3p": {"electrons_per_atom": 4.0, "centre_eV": -2.62, "lower_mark_eV": -7.5, "upper_mark_eV": -0.5}}, "shares_within_0.3_eV_of_the_valence_band_top_percent": {"P 3p": 87, "the rest": 13}, "shares_within_0.3_eV_of_the_conduction_band_bottom_percent": {"P 3p": 39, "the rest": 61}, "shares_of_the_highest_filled_state_percent": {"P 3p": 88, "the rest": 12}, "shares_of_the_lowest_empty_state_percent": {"P 3p": 39, "the rest": 61}}, "ground_state": {"method": "r²SCAN+rVV10", "program": "our DFT code", "energy_above_hull_meV_per_atom": 0, "magnetic_order": "none"}, "notes_on_the_results": {"notes": ["The highest energy at which K 3p holds most of the states is −14.54 eV, and the next band begins 1.60 eV above that.", "The rest of the states lies in shells that aren't named, such as most elements' outer s, or in no orbital, as between the atoms. At the conduction-band bottom it is so large that the named shells are a poor description. Most metals' empty p shells aren't projected on, so their neighbours' counts and shares take in part of that weight.", "The remaining notes are on the crystal's structure and ground state.", "Only estimates put some other structures of this formula higher, so one may still be lower. They rest partly on stored DFT results in our DFT code's r²SCAN, shifted by a fit to the scale of our DFT code's r²SCAN+rVV10, and partly on a structure that a learned potential relaxed, and DFT didn't."]}, "run_times": {"this_property": ["Our DFT code, r²SCAN+rVV10 single point with density of states (16 atoms, 48 k-points, 405-point k-mesh for the density of states): 63 s on 16 vCPUs (AMD EPYC)."]}}